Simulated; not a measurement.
{"formula": "CuSnTe2", "space_group": "P2/m", "property": "electric field gradients and quadrupole couplings", "method": {"name": "r²SCAN+rVV10", "program": "dft", "known_error": "In our tests on 74 crystals, 83 quadrupole couplings of various elements lay typically 10% from the measured ones, and within 25% four times in five, though small ones can be far off."}, "notes": ["The gradients are for atoms at rest. Vzz is the tensor's principal value of largest size. A coupling is the size of eQVzz/h, for the isotope's tabulated quadrupole moment Q (Stone, IAEA, INDC(NDS)-0833, 2021). A site's number counts its element's sites in the structure's order.", "Spin–orbit coupling is left out, which can move the gradients at and beside Sn and Te. In our tests it moved some heavy elements' by next to nothing, and Bi's in Bi₂Se₃ by over half."], "structure": {"cell": {"a": 7.161, "b": 4.31, "c": 7.32, "beta": 93.94}, "sites": [["Cu", "2m", 0.4011, 0, 0.3492], ["Sn", "1a", 0, 0, 0], ["Sn", "1f", 0, 0.5, 0.5], ["Te", "2m", 0.2469, 0, 0.6717], ["Te", "2n", 0.2593, 0.5, 0.194]], "relaxed_in": "r²SCAN+rVV10", "starting_structure": "a calculated one from the Alexandria database"}, "values": {"sites": {"Cu": {"Vzz_1e21_V_per_m2": 0.87, "asymmetry": 0.04, "Vzz_axis": "at 38° to its shortest bond (to Te)", "isotope": "63Cu", "quadrupole_coupling_size_MHz": 4.64, "highest_NQR_line_MHz": 2.32}, "Sn1": {"Vzz_1e21_V_per_m2": 3.3, "asymmetry": 0.43}, "Sn2": {"Vzz_1e21_V_per_m2": -1.9, "asymmetry": 0.37}, "Te1": {"Vzz_1e21_V_per_m2": -10.2, "asymmetry": 0.7}, "Te2": {"Vzz_1e21_V_per_m2": 4.92, "asymmetry": 0.71}}}, "ground_state": {"method": "r²SCAN+rVV10", "program": "dft", "energy_above_hull_meV_per_atom": 73, "magnetic_order": "none"}, "notes_on_the_results": {"notes": ["By Löwdin's projections, Cu's d orbitals hold 9.80 electrons, and dxy + dx²−y² − (dxz + dyz)/2 − dz² is +0.02, with z along the axis of Vzz. These counts move charge from anions to cations, so they compare only between sites with like neighbours, and to about 0.03 electron. A positive imbalance makes Vzz more positive, but uneven p orbitals, which aren't counted, often outweigh it.", "At Sn1, Sn2, Te1 and Te2, a coarser mesh of k-points may change the gradient by up to a quarter, or by 0.04 × 10²¹ V/m² where it is small."]}, "run_times": {"this_property": ["r²SCAN+rVV10 single point with electric field gradients, 2 runs (8 atoms): 20 s (882 k-points) and 39 s (1,716 k-points) on 16 vCPUs (AMD EPYC).", "r²SCAN+rVV10 single point (8 atoms, 400 k-points): 18 s on 16 vCPUs (AMD EPYC).", "Together these used 21 vCPU-minutes."]}}